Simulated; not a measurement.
{"formula": "RbCa2NpBr8", "space_group": "P2/m", "property": "magnetic ground state among collinear orders", "method": {"name": "r²SCAN+U (U = 1 eV on Np)", "program": "dft", "known_error": "Our tests don't give its error for the magnetic order of a compound of Np or Pu, and it can choose the wrong order, or give one to a crystal that really has none."}, "notes": ["The moments are spins alone, and a site's is that within a sphere whose radius is about 0.4 of its atom's shortest bond.", "The values with spin–orbit coupling rest on a further run, with no atom moved and the spins started along c. All the others leave it out. A small change in an actinide's spin doesn't show that the coupling matters little.", "The moments on neptunium are the spins alone, without the orbital moment, which opposes the spin and is usually as large or larger. The real moments on neptunium, and their order, may be quite different, or they may vanish.", "With spin–orbit coupling a gap in r²SCAN+U is usually too narrow, so it needn't be nearer the real one than the gap without."], "caution": "Some of these results are doubtful; see the notes after them.", "values": {"magnetic_order": "ferromagnetic", "kind_of_order_is_decided_in_this_method": false, "net_moment_μB_per_formula_unit": 4.0, "magnetisation_T": 0.11, "site_moments_μB": {"Np": 3.78}, "with_spin_orbit": {"sizes_of_spin_moments_μB": {"Np": 3.65}, "net_spin_moment_μB_per_formula_unit": 3.89}, "without_it_on_the_same_k_points": {"sizes_of_spin_moments_μB": {"Np": 3.78}, "net_spin_moment_μB_per_formula_unit": 4.0}, "list_of_orders": [{"order": "spins opposed in none of the Np–Np pairs at 6.84 Å, all at 7.06 Å and none at 9.10 Å", "energy_meV_per_magnetic_atom": -0.1}, {"order": "spins opposed in none of the Np–Np pairs at 6.84 Å, all at 7.06 Å and all at 9.10 Å", "energy_meV_per_magnetic_atom": -0.1}, {"order": "spins opposed in all of the Np–Np pairs at 6.84 Å, none at 7.06 Å and none at 9.10 Å", "energy_meV_per_magnetic_atom": 0.0}, {"order": "spins opposed in all of the Np–Np pairs at 6.84 Å, none at 7.06 Å and all at 9.10 Å", "energy_meV_per_magnetic_atom": 0.0}, {"order": "parallel spins", "energy_meV_per_magnetic_atom": 0}]}, "structure": {"cell": {"a": 6.842, "b": 9.098, "c": 7.062, "beta": 90.51}, "sites": [["Rb", "1a", 0, 0, 0], ["Ca", "2l", 0.5, 0.2452, 0.5], ["Np", "1b", 0, 0.5, 0], ["Br", "2m", 0.2699, 0, 0.6218], ["Br", "2n", 0.2625, 0.5, 0.6632], ["Br", "4o", 0.2577, 0.2821, 0.1635]], "relaxed_in": "r²SCAN+U (U = 1 eV on Np)", "starting_structure": "a calculated one from the Alexandria database"}, "ground_state": {"method": "r²SCAN+U", "program": "dft", "energy_above_hull_meV_per_atom": 64}, "notes_on_the_results": {"notes": ["By their coarse meshes of k-points, the list's energies can be several meV off.", "The lowest orders that were compared lie within 1 meV per magnetic atom of each other, so in this method the crystal would order only below about 10 K, if at all, unless other pairs of spins couple more strongly.", "The magnetic order is undecided, since the lowest states are too close to rank with confidence. One of them has opposed spins and no net moment, and the values are for another.", "This is the lowest state found from eight collinear starts. The list's distances and energies, per Np, are from rougher runs with fewer k-points, on the structure relaxed from parallel spins. With the full k-points, and relaxed only where that promised a gain, the best other state lies within 0.1 meV per Np of it. In the rougher runs, an opposed order at 0.0 meV per Np has a gap in r²SCAN+U that is 0.08 eV wider than parallel spins'. The list leaves out further states, from 0.0 up.", "The electrons with a U may settle in several states, and this is the lowest that a search found in this cell."]}}